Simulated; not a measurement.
{"formula": "EuSO4", "space_group": "Pnma", "property": "relaxed structure and formation energy", "method": {"name": "r²SCAN", "program": "dft", "known_error": "On oxides and halides in our tests, it missed measured formation enthalpies by 0.07 eV per atom and volumes by 1% on average. Its competing phases and elements may have used any of our builds. Put on one zero, their energies agreed within 0.13 meV per atom in nine of ten, but about one magnetic run in fifty ended in another state."}, "notes": ["The hull is built from a list of measured and predicted phases of these elements, in the same method. Most of those were relaxed by a learned potential and then loosely by DFT, which in a few left the potential's cell as it was.", "A label such as O1 counts that element's sites, in the structure's order.", "r²SCAN can make the volume of a compound of divalent Eu 5% too small.", "Going by its formulas, the lowest mixture of competing phases holds more trivalent Eu than the crystal does. r²SCAN binds that ion too weakly, and so puts the crystal too low against that mixture, by up to about 100 meV per atom.", "r²SCAN can choose the wrong magnetic order, or give one to a crystal that really has none."], "caution": "Some of these results are doubtful; see the notes after them.", "values": {"formation_energy_eV_per_atom": -2.354, "energy_above_hull_meV_per_atom": 0, "cohesive_energy_eV_per_atom": 5.1, "band_gap_eV": 1.87, "gap_is_direct": true, "least_direct_gap_eV": 1.87, "density_g_per_cm3": 5.36, "volume_Å3_per_atom": 12.81, "magnetic_order": "ferromagnetic", "kind_of_order_is_decided_in_this_method": false, "net_moment_μB_per_formula_unit": 7.0, "dimensions_of_bonding": 3, "is_polar": false, "nearest_neighbours_Å": {"S–O": 1.46, "Eu–O": 2.51}, "neighbours": {"Eu": "10 O at 2.51 to 2.96 Å [2 more O at 3.28 Å]", "S": "4 O (1 at 1.46, 1 at 1.48 and 2 at 1.49 Å)", "O1": "1 S at 1.48 Å and 3 Eu (1 at 2.65 and 2 at 2.96 Å)", "O2": "1 S at 1.46 Å and 1 Eu at 2.51 Å", "O3": "1 S at 1.49 Å and 3 Eu (1 at 2.65, 1 at 2.69 and 1 at 2.81 Å)"}, "lowest_mixture_of_other_formulas": [{"formula": "Eu2O2(SO4)", "space_group": "C2/c", "share_of_atoms": 0.5, "formation_energy_eV_per_atom": -2.566, "structure_is_from": "the Materials Project"}, {"formula": "Eu2(SO4)3", "space_group": "C2/c", "share_of_atoms": 0.472, "formation_energy_eV_per_atom": -2.111, "structure_is_by_analogy": true}, {"formula": "S", "share_of_atoms": 0.028}], "energy_above_that_mixture_meV_per_atom": -74}, "measured": ["Measured: density 5.38 g/cm³ (BaSO4 type, X-ray diffraction)."], "structure": {"cell": {"a": 8.35, "b": 5.353, "c": 6.881}, "sites": [["Eu", "4c", 0.184, 0.25, 0.1569], ["S", "4c", 0.0632, 0.25, 0.6842], ["O", "4c", 0.1961, 0.25, 0.5424], ["O", "4c", 0.406, 0.25, 0.9099], ["O", "8d", 0.0783, 0.0248, 0.8107]], "relaxed_in": "r²SCAN", "before_relaxation": {"source": "a calculated one from the Materials Project", "space_group": "Pnma", "cell": {"a": 8.341, "b": 5.341, "c": 6.866}, "sites": [["Eu", "4c", 0.184, 0.25, 0.1566], ["S", "4c", 0.063, 0.25, 0.6844], ["O", "4c", 0.1953, 0.25, 0.5421], ["O", "4c", 0.406, 0.25, 0.9092], ["O", "8d", 0.0784, 0.0249, 0.8107]]}}, "notes_on_the_results": {"notes": ["A learned potential took the relaxation's first steps, and DFT finished it. Its relaxation looked for no distortion of lower symmetry, except any that an order of spins or orbitals brings. A separate calculation of its harmonic phonons, in the same method, gave an imaginary mode. That may mean that the crystal would distort at 0 K, but in a metal or a magnet it can also be only an error of that calculation. These values are for the structure as given.", "The lowest orders that were compared lie within 1 meV per magnetic atom of each other, so in this method the crystal would order only below about 10 K, if at all, unless other pairs of spins couple more strongly.", "Through its 10 O, Eu shares edges with 8 Eu and 3 S, and corners with 2 Eu and 4 S. Through its 4 O, S shares edges with 3 Eu, and corners with 4 Eu.", "The formation energy is relative to distorted bcc Eu (antiferromagnetic in r²SCAN), orthorhombic S₈ and O₂ molecules.", "Another structure of this formula, one built by analogy with a form of CaSO₄, in space group Cmcm, lies 5 meV per atom above the crystal, which counts as a tie, and its volume is about 13% larger.", "The relaxed crystal is itself among the listed phases, one from the Materials Project, and the Materials Project or the COD lists a sample in its space group.", "The magnetic order is undecided, since the lowest states are too close to rank with confidence.", "The gap depends on the order: in r²SCAN and on the same k-points, another state, with a net moment of 3.5 μB per formula unit, has a gap that is 0.09 eV wider.", "The band gap is direct, at Γ. Both edges of the gap belong to the majority spin. r²SCAN puts europium's filled 4f states too high, so the real gap may be much wider than r²SCAN's."]}, "run_times": {"relaxation_and_ground_state": ["r²SCAN single point, 9 runs (24 atoms, spin-polarised): from 28 s to 50 s (both of those: 36 k-points, light settings) on 4 vCPUs (AMD EPYC), summing to 5.6 min.", "r²SCAN single point, 13 runs (spin-polarised): from 8 s (24 atoms, 36 k-points, light settings) to 36 s (24 atoms, 120 k-points) on 16 vCPUs (AMD EPYC), summing to 4.2 min.", "r²SCAN relaxation (24 atoms, 36 k-points, spin-polarised, 6 steps): 16 s on 16 vCPUs (AMD EPYC).", "r²SCAN single point with band energies, 2 runs (24 atoms, 120 k-points, spin-polarised): 25 s (bands at 22 k-points) and 31 s (bands at 73 k-points) on 16 vCPUs (AMD EPYC).", "Together these used 1.8 vCPU-hours."]}}